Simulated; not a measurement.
{"formula": "CaCr2O4", "space_group": "Cmcm", "property": "orbital make-up of the electronic states", "method": {"name": "r²SCAN+U (U = 1 eV on Cr), with Löwdin's projections of the states", "program": "our DFT code", "known_error": "In our tests on eleven compounds of Cr to Ni, VASP's U, which acts on other orbitals than our DFT code's, gave the d states 1 to 9 points more of the valence edge, in one made the lowest empty state another band's, and moved the d states' centre up by up to 0.4 eV and the anion's p down by up to 0.6 in the five where those were compared, while another choice of orbitals often changes a share by 10 to 60% of itself."}, "notes": ["Our DFT code projects the states on free atoms' orbitals, made orthogonal by Löwdin's method, and our own script averages over energy, so counts and shares are approximate.", "A shell's centre is the mean energy of the middle 80% of its filled states, over all its element's atoms, and its marks are the means around their 10% and 90% points. Its count includes its share of the bonds, so a formally empty shell has one too.", "What a shell has below the lowest energy that is counted, as in the 2s bands of N, O and F, is left out, so its count can be short.", "Energies are from the valence-band top, and states are counted down to −12 eV. A shell may have gaps between its marks, so its centre is a mean and needn't be a level. Weight in a distant band can pull a mark far out, and the centre too.", "The U lowers the filled states of the shell that it acts on and raises the empty ones, so these figures depend on its size.", "The shares of the highest filled and the lowest empty state are means over any states that are degenerate with them. Those within 0.3 eV can differ, since a flatter band nearby can outweigh that state.", "The rest of the states lies in shells that aren't named, such as most elements' outer s, or in no orbital, as between the atoms. Most metals' empty p shells aren't projected on, so their neighbours' counts and shares take in part of that weight.", "The empty d shell of Ca is projected on for the shares, and not for the counts.", "The d shell of Ca is wide enough to take in part of the neighbours' states, so its weight in the filled states can be too high.", "The remaining notes are on the crystal's structure and ground state.", "In our tests on oxides, the gap in r²SCAN with a U missed measured ones by 0.5 eV on average, and was about as often too wide as too narrow.", "r²SCAN+U can choose the wrong magnetic order, or give one to a crystal that really has none."], "values": {"filled_shells": {"Cr 3d": {"electrons_per_atom": 4.1, "centre_eV": -2.49, "lower_mark_eV": -5.3, "upper_mark_eV": -0.4}, "O 2p": {"electrons_per_atom": 5.1, "centre_eV": -3.51, "lower_mark_eV": -5.5, "upper_mark_eV": -1.2}}, "shares_within_0.3_eV_of_the_valence_band_top_percent": {"Cr 3d": 51, "O 2p": 43, "Ca 3d": 1, "the rest": 4}, "shares_within_0.3_eV_of_the_conduction_band_bottom_percent": {"Cr 3d": 75, "O 2p": 15, "Ca 3d": 2, "the rest": 9}, "shares_of_the_highest_filled_state_percent": {"Cr 3d": 52, "O 2p": 44, "the rest": 4}, "shares_of_the_lowest_empty_state_percent": {"Cr 3d": 80, "O 2p": 12, "Ca 3d": 1, "the rest": 7}}, "structure": {"cell": {"a": 3, "b": 9.673, "c": 9.951}, "sites": [["Ca", "4c", 0, 0.1125, 0.25], ["Cr", "8f", 0, 0.3662, 0.0684], ["O", "4a", 0, 0, 0], ["O", "4c", 0, 0.4402, 0.25], ["O", "8f", 0, 0.264, 0.6061]], "relaxed_in": "r²SCAN+U (U = 1 eV on Cr)", "starting_structure": "a calculated one from the Alexandria database"}, "ground_state": {"method": "r²SCAN+U", "program": "our DFT code", "energy_above_hull_meV_per_atom": 53, "magnetic_order": "antiferromagnetic"}, "notes_on_the_results": {"notes": ["The remaining notes are on the crystal's structure and ground state.", "The crystal lies 53 meV per atom above another structure of this formula, a measured one (COD 2002210) in space group Pnma."]}, "run_times": {"this_property": ["Our DFT code, r²SCAN+U single point with density of states, 2 runs (28 atoms, 72 k-points, 648-point k-mesh for the density of states, spin-polarised): 56 to 68 s each on 16 vCPUs (AMD EPYC).", "Of these, the runs added for the analysis of the shells (methods run: r²SCAN+U) used 18 vCPU-minutes.", "Of these, the runs added for the analysis of the band edges (methods run: r²SCAN+U) used 15 vCPU-minutes.", "A calculation may also rest on runs that weren't added for it."]}}